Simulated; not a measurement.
{"formula": "PbPuTiO6", "space_group": "P-31c", "property": "vacancy", "of": {"defect": "Pb vacancy", "charge": 0}, "method": {"name": "r²SCAN supercell, relaxed in a fixed cell", "program": "dft", "known_error": "In 25 pure metals the vacancy's energy was 0.3 eV from the measured one on average and up to 1.1 eV off, and five vacancies other than O's in compounds with a gap were 0.2 to 1.1 eV too low; no alloy or metallic compound was checked, and of magnetic compounds only two oxides, whose O vacancies were 0.3 and 0.9 eV too high."}, "notes": ["Only the neutral defect was calculated, though in a crystal with a gap a charged one may cost less.", "The values leave out spin–orbit coupling.", "The remaining notes are on the crystal's structure and ground state.", "A partly filled 5f shell has several states in r²SCAN, and a calculation can end in one that is up to 0.1 eV per atom above the lowest, with another gap and another ranking of the magnetic orders.", "r²SCAN puts the filled 5f levels of plutonium too high and the empty ones too low, so the real gap may be much wider than r²SCAN's, as it was by 1.5 to 2 eV in our tests of three dioxides.", "With spin–orbit coupling a gap in r²SCAN is usually too narrow, so it needn't be nearer the real one than the gap without.", "r²SCAN can choose the wrong magnetic order, or give one to a crystal that really has none."], "caution": "The crystal's structure or ground state is in some doubt; see the notes after the results.", "structure": {"cell": {"a": 5.409, "c": 10.518}, "sites": [["Pb", "2b", 0, 0, 0], ["Pu", "2c", "1/3", "2/3", 0.25], ["Ti", "2d", "2/3", "1/3", 0.25], ["O", "12i", 0.0121, 0.3821, 0.6472]], "relaxed_in": "r²SCAN", "starting_structure": "a calculated one from the Alexandria database"}, "values": {"formation_energy_with_its_atom_put_in_its_element_eV": null, "element_as": null, "change_of_net_moment_muB": null}, "ground_state": {"method": "r²SCAN", "program": "dft", "energy_above_hull_meV_per_atom": 95, "magnetic_order": "ferromagnetic", "kind_of_order_is_decided_in_this_method": false}, "notes_on_the_results": {"notes": ["Its energy isn't settled. The crystal itself has a lower form, into which the defect lets it relax. With the atom put back, the supercell of 72 atoms relaxes to 3 meV per atom under the crystal, or 0.20 eV in all. There Ti has moved furthest, by 0.29 Å, and to within 0.1 Å the space group is P-3. It changes the moments of atoms over 5.0 Å away by up to 0.9 μB, so the supercell has left the crystal's magnetic state. In a supercell of 72 atoms that repeats every 10.5 Å, the calculation gave 3.00 eV for the vacancy, against fcc Pb (space group Fm-3m). The vacancy is set against the supercell relaxed without it, which lies 0.20 eV under the undistorted crystal. The cell's net moment changed by −2.00 μB. A lone vacancy's energy in this crystal may be very different, so nothing here counts as a value. A learned potential (PET-OMat) finds the crystal itself ready to distort, as DFT does, so DFT started from the undistorted crystal. There was no general search for other minima, and one may be lower. Two further starting structures for DFT had a new bond between two of the vacancy's anions. Those gave no clearly lower form.", "The remaining notes are on the crystal's structure and ground state.", "The ground state's moments on plutonium are the spins alone, without the orbital moments that spin–orbit coupling brings. The real moments on plutonium, and their order, may be quite different, or they may vanish.", "The magnetic order is undecided, since the lowest states are too close to rank with confidence.", "The gap depends on the order: in r²SCAN and on the same k-points, another state, with opposed spins and no net moment, has a gap that is 0.07 eV wider."]}, "run_times": {"this_property": ["The learned potential PET-OMat, relaxations of a supercell with a vacancy (71 atoms, 1 defect position): 67 s on 16 vCPUs (Intel Xeon).", "r²SCAN relaxation in a fixed cell, 4 runs (12 k-points, spin-polarised): from 4.9 min (72 atoms, 7 steps) to 2.3 h (71 atoms, 27 steps) on 16 vCPUs (AMD EPYC), summing to 3.9 h.", "r²SCAN single point, 3 runs (spin-polarised): from 17 s (18 atoms, 256 k-points) to 6.4 min (71 atoms, 4×4×4 k-mesh) on 16 vCPUs, summing to 11 min.", "r²SCAN single point (18 atoms, 48 k-points, spin-polarised): 59 s on 4 vCPUs (Intel Xeon).", "Together these used 65 vCPU-hours.", "Its runs, timed or not, include those on the perfect crystal, but not any shared ones behind its element's energy."]}}